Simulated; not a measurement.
{"formula": "Sr3Ce2PaN6", "space_group": "C2/m", "property": "orbital make-up of the electronic states", "method": {"name": "r²SCAN, with Löwdin's projections of the states", "program": "our DFT code", "known_error": "In our tests on 61 crystals, our DFT code and VASP agreed within 0.05 eV on a centre and 1 point on a share nine times in ten, but another choice of orbitals often changes a share by 10 to 60% of itself, and typically moves a centre by 0.1 eV, or by 0.3 for an early metal's d and 0.7 for a metal's p."}, "notes": ["Our DFT code projects the states on free atoms' orbitals, made orthogonal by Löwdin's method, and our own script averages over energy, so counts and shares are approximate.", "A shell's centre is the mean energy of the middle 80% of its filled states, over all its element's atoms, and its marks are the means around their 10% and 90% points. Its count includes its share of the bonds, so a formally empty shell has one too.", "What a shell has below the lowest energy that is counted, as in the 2s bands of N, O and F, is left out, so its count can be short.", "Energies are from the Fermi level, and states are counted down to −12 eV. A shell may have gaps between its marks, so its centre is a mean and needn't be a level. Weight in a distant band can pull a mark far out, and the centre too.", "In reality the 5f states of Pa are much changed by spin–orbit coupling and by correlation, which are left out, so their figures are only a rough guide.", "Densities of states are of both spins, and are converged to about 5%, except beside narrow peaks and in dips. Those at the Fermi level are averaged over about 0.1 eV, so beside a steep edge they take in its tail.", "The rest of the states lies in shells that aren't named, such as most elements' outer s, or in no orbital, as between the atoms. Most metals' empty p shells aren't projected on, so their neighbours' counts and shares take in part of that weight.", "The empty d shell of Sr is projected on for the shares, and not for the counts.", "The d shells of Sr, Ce and Pa are wide enough to take in part of the neighbours' states, so their weight in the filled states and at the Fermi level can be too high.", "These states are calculated without spin–orbit coupling, which would split Ce 4f.", "The remaining notes are on the crystal's structure and ground state.", "Few compounds of Pa have been made, so a missing competing phase is likelier than usual.", "r²SCAN leaves the 4f electron of trivalent Ce at the Fermi level, which can make an insulator a metal. A partly filled 4f shell has several states in r²SCAN, and a calculation can end in one that is up to 0.1 eV per atom above the lowest.", "r²SCAN can give a metal moments that are too large, or that the real one lacks, and can choose the wrong order."], "caution": "The crystal's structure or ground state is in some doubt; see the notes after the results.", "values": {"filled_shells": {"Ce 5d": {"electrons_per_atom": 1.6, "centre_eV": -3.01, "lower_mark_eV": -4.0, "upper_mark_eV": -2.0}, "Ce 4f": {"electrons_per_atom": 1.0, "centre_eV": -1.2, "lower_mark_eV": -2.9, "upper_mark_eV": 0.0}, "Pa 6d": {"electrons_per_atom": 1.9, "centre_eV": -3.34, "lower_mark_eV": -4.1, "upper_mark_eV": -2.3}, "Pa 5f": {"electrons_per_atom": 1.5, "centre_eV": -2.3, "lower_mark_eV": -3.2, "upper_mark_eV": -1.8}, "N 2p": {"electrons_per_atom": 4.2, "centre_eV": -2.66, "lower_mark_eV": -3.8, "upper_mark_eV": -1.7}}, "states_at_the_fermi_level_per_eV_per_atom": 0.63, "mean_states_per_eV_per_atom_in_ranges_from_the_fermi_level": {"−1.5 to 0 eV": 0.065, "−0.3 to 0 eV": 0.27, "0 to 0.3 eV": 0.36, "0 to 1.5 eV": 1.58}, "shares_at_the_fermi_level_percent": {"Ce 4f": 89, "Sr 4d": 5, "Ce 5d": 2, "Pa 5f": 1, "N 2p": 1, "Pa 6d": 1, "the rest": 1}, "states_at_the_fermi_level_per_eV_per_atom_of_its_element": {"Sr 4d": 0.13, "Ce 5d": 0.084, "Ce 4f": 3.37, "Pa 6d": 0.049, "Pa 5f": 0.087, "N 2p": 0.013}}, "structure": {"cell": {"a": 6.313, "b": 10.931, "c": 6.358, "beta": 109.35}, "sites": [["Sr", "2a", 0, 0, 0], ["Sr", "4g", 0, 0.3331, 0], ["Ce", "4h", 0, 0.1666, 0.5], ["Pa", "2d", 0, 0.5, 0.5], ["N", "4i", 0.2522, 0, 0.7058], ["N", "8j", 0.2271, 0.3418, 0.7068]], "relaxed_in": "r²SCAN", "starting_structure": "a calculated one from the Alexandria database"}, "ground_state": {"method": "r²SCAN", "program": "our DFT code", "energy_above_hull_meV_per_atom": 0, "magnetic_order": "ferromagnetic", "kind_of_order_is_decided_in_this_method": false}, "notes_on_the_results": {"notes": ["Within 1.5 eV of the Fermi level the density of states, per eV and atom and averaged over about 0.1 eV, is highest (4.35) at +1.15 eV. It stays above half of that from +0.88 to +1.33 eV. Unaveraged, it is under 0.002, as in a gap or a very light band, from about −1.37 to −0.17 eV.", "The remaining notes are on the crystal's structure and ground state.", "The magnetic order is undecided, since the lowest states are too close to rank with confidence.", "The ground state's Fermi level lies about 0.2 eV above a gap of about 1.2 eV, with 1 electron between them for every 12 atoms. DFT can miss strong correlation in the 5f bands of protactinium, so the real states at the Fermi level may be quite different."]}, "run_times": {"this_property": ["Our DFT code, r²SCAN single point with density of states, 2 runs (12 atoms, 294 k-points, 1,859-point k-mesh for the density of states, spin-polarised): 3.1 to 3.5 min each on 16 vCPUs (Intel Xeon).", "Of these, the runs added for the analysis of the shells (methods run: r²SCAN) used 55 vCPU-minutes.", "Of these, the runs added for the analysis of the Fermi level (methods run: r²SCAN) used 50 vCPU-minutes.", "A calculation may also rest on runs that weren't added for it."]}}